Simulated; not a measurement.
{"formula": "MgRh6B5", "space_group": "C2/m", "property": "plasma frequency and Fermi velocity", "method": {"name": "r²SCAN", "program": "The DFT code and BoltzTraP2 26.3.1", "known_error": "In our tests on 28 metals, its plasma frequencies missed the measured ones by 13% in the median and were mostly too high, most of all in the magnets Fe and FeSn, at 1.7 and 2.6 times the measured."}, "notes": ["BoltzTraP2 interpolated the bands from 462 irreducible k-points. The sums over the Fermi surface are at 300 K, without spin–orbit coupling. The plasma frequency is Drude's, unscreened. All electrons are taken to have one mean free path λ, which isn't calculated. Correlations that make electrons heavier are left out."], "structure": {"cell": {"a": 6.366, "b": 8.542, "c": 5.793, "beta": 115.29}, "sites": [["Mg", "2a", 0, 0, 0], ["Rh", "4i", 0.3266, 0, 0.7364], ["Rh", "8j", 0.1449, 0.2873, 0.7487], ["B", "2d", 0, 0.5, 0.5], ["B", "4g", 0, 0.3013, 0], ["B", "4h", 0, 0.1045, 0.5]], "relaxed_in": "r²SCAN", "starting_structure": "a calculated one from the Alexandria database"}, "values": {"plasma_frequency_eV": 3.13, "rms_fermi_velocity_1e5_m_per_s": 4.5, "resistivity_times_mean_free_path_1e-16_ohm_m2": 23.5, "lowest_plasma_frequency_eV": 2.5, "highest_plasma_frequency_eV": 3.72, "resistivity_times_mean_free_path_along_best_axis_1e-16_ohm_m2": 16.7, "resistivity_times_mean_free_path_along_worst_axis_1e-16_ohm_m2": 33.9}, "ground_state": {"method": "r²SCAN", "program": "dft", "energy_above_hull_meV_per_atom": 73, "magnetic_order": "none"}, "notes_on_the_results": {"notes": ["The plasma frequency is 3.72 eV at 15° from the normal to the ab plane, 3.06 along b and 2.50 at 15° from a, with a root mean square of 3.13. On their own k-mesh, these sums have 0.22 states per eV and atom at the Fermi level.", "The resistivity times λ is 16.7 × 10⁻¹⁶ Ω m² at 20° from the normal to the ab plane, 26.0 along b and 33.9 at 20° from a, with a harmonic mean of 23.5."]}, "run_times": {"this_property": ["r²SCAN single point with band energies, 3 runs (12 atoms, 336 k-points): from 18 s (bands at 320 k-points) to 20 s (bands at 462 k-points) on 16 vCPUs (Intel Xeon), summing to 57 s.", "BoltzTraP2, band interpolation and Boltzmann transport, 2 runs (12 atoms): 4 s (3 bands, 149 irreducible k-points) and 5 s (4 bands, 462 irreducible k-points) on 4 vCPUs (AMD EPYC).", "Together these used 16 vCPU-minutes."]}}